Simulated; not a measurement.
{"material": "amorphous Y₂Zr₂O₇ on Si₃Ge", "family": "amorphous insulators on silicon, germanium and other cubic channels", "design": {"channel": "Si3Ge", "host": "Zr", "guest": "Y", "share": 0.5, "nitrogen": 0}, "what": "band alignment of amorphous Y₂Zr₂O₇ and Si₃Ge(001), as the mean of 10 stacks", "method": "A stack is periodic, with two abrupt interfaces on Si₃Ge(001), and has no native oxide, interlayer, hydrogen or fixed charge. The insulator has just enough extra anions to take the electrons of the faces' cut bonds. The channel is an unstrained, ordered cell of eight atoms, and not a random alloy. The insulator was melted and quenched between the faces by the learned potential PET-MAD, with every mass set to 25 u, under restraints that keep the channel whole, its back bonds free of anions, the anions apart and the film unpolarised. Then r²SCAN relaxed it for up to about eight steps at one k-point, with the channel's inner planes held, and lined up the two sides by the potentials at their atoms. The insulator's edges are medians over 6 cells of the glass alone, which PET-MAD quenched and r²SCAN relaxed. They are from PBE0 with 1/ε∞ of exact exchange, in one snapshot of PET-MAD's zero-point and 300 K vibrations. The channel's edges are HSE06's at r²SCAN's lattice, with the valence edge raised as spin–orbit coupling raises r²SCAN's. The code is our DFT code, but for the channel's lattice and spin–orbit shift and the glass's ε∞, which are VASP's. The optical permittivity is from r²SCAN in VASP.", "check_against_measurements": {"summary": "This method failed its check, against internal photoemission from one group on 12 channels and photoemission from seven groups on silicon. Between channels, a change in the insulator's conduction edge over the channel's valence edge was 0.68 eV off (root mean square), where 0.5 was allowed and predicting no change gives 0.70. A change of insulator was 0.69 eV off for electrons, against 0.64, and 0.87 for holes, against 0.92. Without silica, both were about twice as far off as predicting no change. Against internal photoemission, the conduction edges of insulators other than silica lay 0.5 eV too low on silicon, on average, and 0.5 eV too high on germanium. Barriers for holes were 0.7 eV too high on average, and Al₂O₃'s and HfO₂'s on silicon 0.9 to 2.3 eV too high. Nine of the alloy channels weren't compared, SiGe among them. The channel's gap, which the barrier for electrons subtracts, is unchecked, as are the density, the permittivity and the bonds.", "properties": {}}, "caveats": ["The potential feels no long-range field, and it sets where the ions near the interface end up, and so the interface's dipole. Melting eight pairs again in r²SCAN moved their mean barriers by up to 0.7 eV, and the standard errors leave that out.", "A stack has a gap if r²SCAN gives it over 0.3 eV at its one k-point. The others are averaged in, and the mean is unsound if they are the majority.", "By our own rule, a cell is partly crystallised if its cations' strongest Bragg peak is over half a perfect crystal's. Glassy ones have 0.15 to 0.4 of it, and some lie between.", "The hybrid's gaps of these glasses can miss those of real films by about 2 eV either way. Silica's is 9.9 eV against a measured 8.9 (Afanas'ev and Stesmans, 2000)."], "against_photoemission": "This very pair wasn't compared. In the check's Y₂O₃ on Si, the insulator's conduction edge over the channel's valence edge is 0.13 eV below the median of 2 series of measurements (whose values span 0.4 eV), and the barrier for holes is 0.14 eV below the median of 2 series of measurements (whose values span 0.8 eV). In the check's ZrO₂ on Si, the insulator's conduction edge over the channel's valence edge is 0.57 eV below the median of 3 series of measurements (whose values span 1.0 eV), and the barrier for holes is 0.30 eV above the median of 3 series of measurements (whose values span 0.6 eV). This design may miss by another amount.", "percent_of_stacks_with_a_gap": 90.0, "channel_gap_ev": 0.915, "values": {"electron_barrier_ev": 1.617, "hole_barrier_ev": 3.195, "insulator_gap_ev": 5.727, "density_g_cm3": 5.109, "optical_permittivity": 4.062}, "standard_errors_of_sampling": {"electron_barrier_ev": 0.113, "hole_barrier_ev": 0.087, "insulator_gap_ev": 0.105, "density_g_cm3": 0.079, "optical_permittivity": 0.071}, "standard_deviation_between_stacks_ev": 0.238, "with_the_glass_edges_from": {"r2scan": {"electron_barrier_ev": 1.103, "hole_barrier_ev": 2.286}, "hse06": {"electron_barrier_ev": 1.433, "hole_barrier_ev": 3.004}, "dielectric_dependent_pbe0_at_rest": {"electron_barrier_ev": 1.776, "hole_barrier_ev": 3.377}}, "partly_crystallised_but_counted_with_the_rest": {"stacks": "0 of 10", "cells_of_the_glass": "0 of 6"}, "definitions": "The barrier for holes is the channel's valence edge less the insulator's, and that for electrons is the insulator's conduction edge less the channel's. By our own rule, the glass's valence edge passes over one filled level for every 20 anions, which in oxides usually puts it 0.2 to 0.7 eV under the highest, and with nitrogen can put it further. Its conduction edge passes over up to as many empty levels that are spread over fewer than ten atoms.", "run_times": ["r²SCAN and HSE06 on the channel's crystal in our DFT code (8 atoms): 120 s on 16 vCPUs (Intel Xeon).", "melt, quench and vibrations of the glass with PET-MAD, 6 runs (99 atoms): 1,968 to 2,516 s each on 4 vCPUs (AMD EPYC).", "r²SCAN relaxation of the glass in our DFT code, 6 runs (99 atoms): 97 to 996 s each on 16 vCPUs (AMD EPYC, Intel Xeon).", "levels of the glass in our DFT code, once with HSE06 and twice with dielectric-dependent PBE0, 6 runs (99 atoms): 216 to 471 s each on 16 vCPUs (AMD EPYC, Intel Xeon).", "melt and quench of the insulator on the channel with PET-MAD, 10 runs (214 atoms): 578 to 1,156 s each on 16 vCPUs (AMD EPYC, Intel Xeon).", "r²SCAN relaxation of the stack in our DFT code, 10 runs (214 atoms): 105 to 393 s each on 16 vCPUs (AMD EPYC, Intel Xeon)."]}